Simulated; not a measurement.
{"material": "amorphous Si₀.₇Al₀.₃O₁.₈₅ on 4H-SiC", "family": "amorphous insulators on GaN and silicon carbide", "design": {"channel": "4H-SiC", "host": "Si", "guest": "Al", "share": 0.3, "nitrogen": 0}, "what": "one periodic stack of amorphous Si₀.₇Al₀.₃O₁.₈₅ and 4H-SiC(0001), with two interfaces", "formula": "Al12C120H24O86Si148", "method": "Quenched from the melt with the learned potential PET-MAD, and partly relaxed in r²SCAN with the channel's inner planes held. The barriers use this stack's line-up, HSE06 edges for the channel, and dielectric-dependent PBE0 edges for the vibrating glass. The channel is two mirrored halves, whose backs are capped with hydrogen and face each other across a gap.", "check_against_measurements": {"summary": "Barriers for holes were compared with 18 photoemission values from three groups, mostly of simple oxides on GaN. A change of insulator within one group's values was 0.63 eV off, against 1.03 eV for predicting no change, but among the metal oxides alone it was hardly better than predicting no change. Barriers for electrons failed the same check (1.6 eV off, no better than no change), and oxynitrides, the interface's own dipole and the other properties are unchecked.", "properties": {"barrier for holes": {"bar": "missed, with an error in a change of 0.63 eV, where 0.5 was allowed and predicting no change gives 1.03", "least_change_taken_as_resolved": "0.65 eV"}}, "failed": {"barrier for electrons": "an error in a change of 1.63 eV, against a bar of 0.50 and 1.60 for predicting no change"}}, "known_limit": "Against 12 measured cases on GaN and SiC, ten of this method's conduction edges were within about 0.8 eV, as often high as low. MgO's was about 3 eV too low, and that of an oxide of Al and Ti 1.5 eV too high. So a change in the barrier for electrons between insulators was no better than predicting none.", "caveats": ["By our own rule, a cell is partly crystallised if its cations' strongest Bragg peak is over half a perfect crystal's. Glassy ones have 0.15 to 0.4 of it, and some lie between.", "The hybrid's gaps of these glasses can miss those of real films by about 2 eV either way. Silica's is 9.9 eV against a measured 8.9 (Afanas'ev and Stesmans, 2000), and MgO's barriers on GaN are 2.3 eV for holes and 0.1 for electrons, against a measured 1.2 and 2.8 (Supardan and colleagues, 2019)."], "against_photoemission": "This very pair wasn't compared. In the check's SiO₂ on 4H-SiC, the insulator's conduction edge over the channel's valence edge is 0.13 eV above one group's measured value, and the barrier for holes is 0.88 eV above one group's measured value. This design may miss by another amount.", "quench_ps": 13.8, "partly_crystallised": false, "strongest_bragg_peak_of_the_cations": 0.174, "barriers_ev": {"electrons": 2.596, "holes": 3.204}, "r2scan_gap_at_one_k_point_ev": 1.571, "largest_force_left_ev_angstrom": 0.104, "structure_from_learned_potential": {"lattice_angstrom": [[9.228, 5.328, 0.0], [-9.228, 5.328, 0.0], [0.0, 0.0, 47.122]], "sites_fractional": [["Si", 0.0035, 0.5049, 0.5819], ["Si", 0.1633, 0.8328, 0.5821], ["Si", 0.0046, 0.9987, 0.5825], ["Si", 0.1691, 0.3374, 0.5803], ["Si", 0.3332, 0.6735, 0.5815], ["Si", 0.3329, 0.1731, 0.5821], ["Si", 0.4989, 0.5024, 0.5821], ["Si", 0.6675, 0.8403, 0.5802], ["Si", 0.5065, 0.0125, 0.5828], ["Si", 0.6699, 0.338, 0.5814], ["Si", 0.8349, 0.6745, 0.5829], ["Si", 0.8425, 0.1725, 0.5803], ["C", 0.1672, 0.6708, 0.5678], ["C", 0.3331, 0.0034, 0.5706], ["C", 0.167, 0.1691, 0.5678], ["C", 0.3355, 0.5068, 0.5682], ["C", 0.4994, 0.8408, 0.5687], ["C", 0.5016, 0.3367, 0.5683], ["C", 0.6653, 0.6694, 0.5692], ["C", 0.8384, 0.0032, 0.5681], ["C", 0.6727, 0.172, 0.568], ["C", 0.8358, 0.5053, 0.5694], ["C", 0.0021, 0.8342, 0.5675], ["C", 0.0048, 0.3406, 0.5677], ["Si", 0.1664, 0.6674, 0.528], ["Si", 0.3328, 0.0003, 0.5289], ["Si", 0.1665, 0.1666, 0.5281], ["Si", 0.3339, 0.5014, 0.5282], ["Si", 0.4994, 0.8348, 0.5283], ["Si", 0.5001, 0.334, 0.5283], ["Si", 0.6663, 0.6666, 0.5286], ["Si", 0.8347, 0.0005, 0.5281], ["Si", 0.6675, 0.1673, 0.5281], ["Si", 0.8339, 0.5012, 0.5287], ["Si", 0.0005, 0.8332, 0.5281], ["Si", 0.0009, 0.3348, 0.5278], ["C", 0.1667, 0.5, 0.5149], ["C", 0.3333, 0.8333, 0.5149], ["C", 0.1667, 1.0, 0.5149], ["C", 0.3333, 0.3333, 0.5149], ["C", 0.5, 0.6667, 0.5149], ["C", 0.5, 0.1667, 0.5149], ["C", 0.6667, 0.5, 0.5149], ["C", 0.8333, 0.8333, 0.5149], ["C", 0.6667, 1.0, 0.5149], ["C", 0.8333, 0.3333, 0.5149], ["C", 0.0, 0.6667, 0.5149], ["C", 0.0, 0.1667, 0.5149], ["Si", 0.1667, 0.5, 0.4747], ["Si", 0.3333, 0.8333, 0.4747], ["Si", 0.1667, 1.0, 0.4747], ["Si", 0.3333, 0.3333, 0.4747], ["Si", 0.5, 0.6667, 0.4747], ["Si", 0.5, 0.1667, 0.4747], ["Si", 0.6667, 0.5, 0.4747], ["Si", 0.8333, 0.8333, 0.4747], ["Si", 0.6667, 1.0, 0.4747], ["Si", 0.8333, 0.3333, 0.4747], ["Si", 0.0, 0.6667, 0.4747], ["Si", 0.0, 0.1667, 0.4747], ["C", 0.1667, 0.6667, 0.4613], ["C", 0.3333, 0.0, 0.4613], ["C", 0.1667, 0.1667, 0.4613], ["C", 0.3333, 0.5, 0.4613], ["C", 0.5, 0.8333, 0.4613], ["C", 0.5, 0.3333, 0.4613], ["C", 0.6667, 0.6667, 0.4613], ["C", 0.8333, 0.0, 0.4613], ["C", 0.6667, 0.1667, 0.4613], ["C", 0.8333, 0.5, 0.4613], ["C", 0.0, 0.8333, 0.4613], ["C", 0.0, 0.3333, 0.4613], ["Si", 0.1667, 0.6667, 0.4212], ["Si", 0.3333, 0.0, 0.4212], ["Si", 0.1667, 0.1667, 0.4212], ["Si", 0.3333, 0.5, 0.4212], ["Si", 0.5, 0.8333, 0.4212], ["Si", 0.5, 0.3333, 0.4212], ["Si", 0.6667, 0.6667, 0.4212], ["Si", 0.8333, 0.0, 0.4212], ["Si", 0.6667, 0.1667, 0.4212], ["Si", 0.8333, 0.5, 0.4212], ["Si", 0.0, 0.8333, 0.4212], ["Si", 0.0, 0.3333, 0.4212], ["C", 1.0, 0.5, 0.408], ["C", 0.1667, 0.8333, 0.408], ["C", 0.0, 0.0, 0.408], ["C", 0.1667, 0.3333, 0.408], ["C", 0.3333, 0.6667, 0.408], ["C", 0.3333, 0.1667, 0.408], ["C", 0.5, 0.5, 0.408], ["C", 0.6667, 0.8333, 0.408], ["C", 0.5, 1.0, 0.408], ["C", 0.6667, 0.3333, 0.408], ["C", 0.8333, 0.6667, 0.408], ["C", 0.8333, 0.1667, 0.408], ["Si", 1.0, 0.5, 0.3678], ["Si", 0.1667, 0.8333, 0.3678], ["Si", 0.0, 0.0, 0.3678], ["Si", 0.1667, 0.3333, 0.3678], ["Si", 0.3333, 0.6667, 0.3678], ["Si", 0.3333, 0.1667, 0.3678], ["Si", 0.5, 0.5, 0.3678], ["Si", 0.6667, 0.8333, 0.3678], ["Si", 0.5, 1.0, 0.3678], ["Si", 0.6667, 0.3333, 0.3678], ["Si", 0.8333, 0.6667, 0.3678], ["Si", 0.8333, 0.1667, 0.3678], ["C", 0.1667, 0.6667, 0.3544], ["C", 0.3333, 0.0, 0.3544], ["C", 0.1667, 0.1667, 0.3544], ["C", 0.3333, 0.5, 0.3544], ["C", 0.5, 0.8333, 0.3544], ["C", 0.5, 0.3333, 0.3544], ["C", 0.6667, 0.6667, 0.3544], ["C", 0.8333, 0.0, 0.3544], ["C", 0.6667, 0.1667, 0.3544], ["C", 0.8333, 0.5, 0.3544], ["C", 0.0, 0.8333, 0.3544], ["C", 0.0, 0.3333, 0.3544], ["H", 0.1667, 0.6667, 0.3317], ["H", 0.3333, 0.0, 0.3317], ["H", 0.1667, 0.1667, 0.3317], ["H", 0.3333, 0.5, 0.3317], ["H", 0.5, 0.8333, 0.3317], ["H", 0.5, 0.3333, 0.3317], ["H", 0.6667, 0.6667, 0.3317], ["H", 0.8333, 0.0, 0.3317], ["H", 0.6667, 0.1667, 0.3317], ["H", 0.8333, 0.5, 0.3317], ["H", 0.0, 0.8333, 0.3317], ["H", 0.0, 0.3333, 0.3317], ["Si", 0.9985, 0.5009, 0.0069], ["Si", 0.1663, 0.8372, 0.9999], ["Si", 0.0039, 0.0077, 0.9997], ["Si", 0.1694, 0.3335, 0.0005], ["Si", 0.3333, 0.6712, 0.9984], ["Si", 0.3313, 0.1685, 0.0012], ["Si", 0.5024, 0.5038, 0.9994], ["Si", 0.6744, 0.8402, 0.999], ["Si", 0.4986, 0.0024, 0.0008], ["Si", 0.6634, 0.3294, 0.0009], ["Si", 0.8258, 0.6687, 0.9973], ["Si", 0.8302, 0.163, 0.9994], ["C", 0.1664, 0.669, 0.0133], ["C", 0.3314, 0.0009, 0.014], ["C", 0.167, 0.1692, 0.0153], ["C", 0.3341, 0.5045, 0.012], ["C", 0.5009, 0.8346, 0.0122], ["C", 0.4999, 0.3356, 0.0135], ["C", 0.6663, 0.6694, 0.0134], ["C", 0.8373, 0.0036, 0.0142], ["C", 0.6665, 0.1663, 0.0141], ["C", 0.8315, 0.5028, 0.0122], ["C", 0.9968, 0.8337, 0.0112], ["C", 0.9996, 0.3339, 0.0126], ["Si", 0.1674, 0.6676, 0.0541], ["Si", 0.3328, 0.0003, 0.0537], ["Si", 0.1666, 0.1668, 0.0542], ["Si", 0.3343, 0.5013, 0.0529], ["Si", 0.5005, 0.8332, 0.0528], ["Si", 0.4996, 0.3336, 0.0535], ["Si", 0.6669, 0.6677, 0.0531], ["Si", 0.8339, 0.0003, 0.0535], ["Si", 0.6662, 0.1658, 0.0537], ["Si", 0.8325, 0.501, 0.0538], ["Si", 0.9988, 0.8337, 0.0526], ["Si", 0.9998, 0.3324, 0.0539], ["C", 0.1667, 0.5, 0.0667], ["C", 0.3333, 0.8333, 0.0667], ["C", 0.1667, 1.0, 0.0667], ["C", 0.3333, 0.3333, 0.0667], ["C", 0.5, 0.6667, 0.0667], ["C", 0.5, 0.1667, 0.0667], ["C", 0.6667, 0.5, 0.0667], ["C", 0.8333, 0.8333, 0.0667], ["C", 0.6667, 1.0, 0.0667], ["C", 0.8333, 0.3333, 0.0667], ["C", 0.0, 0.6667, 0.0667], ["C", 0.0, 0.1667, 0.0667], ["Si", 0.1667, 0.5, 0.1069], ["Si", 0.3333, 0.8333, 0.1069], ["Si", 0.1667, 1.0, 0.1069], ["Si", 0.3333, 0.3333, 0.1069], ["Si", 0.5, 0.6667, 0.1069], ["Si", 0.5, 0.1667, 0.1069], ["Si", 0.6667, 0.5, 0.1069], ["Si", 0.8333, 0.8333, 0.1069], ["Si", 0.6667, 1.0, 0.1069], ["Si", 0.8333, 0.3333, 0.1069], ["Si", 0.0, 0.6667, 0.1069], ["Si", 0.0, 0.1667, 0.1069], ["C", 0.1667, 0.6667, 0.1202], ["C", 0.3333, 0.0, 0.1202], ["C", 0.1667, 0.1667, 0.1202], ["C", 0.3333, 0.5, 0.1202], ["C", 0.5, 0.8333, 0.1202], ["C", 0.5, 0.3333, 0.1202], ["C", 0.6667, 0.6667, 0.1202], ["C", 0.8333, 0.0, 0.1202], ["C", 0.6667, 0.1667, 0.1202], ["C", 0.8333, 0.5, 0.1202], ["C", 0.0, 0.8333, 0.1202], ["C", 0.0, 0.3333, 0.1202], ["Si", 0.1667, 0.6667, 0.1603], ["Si", 0.3333, 0.0, 0.1603], ["Si", 0.1667, 0.1667, 0.1603], ["Si", 0.3333, 0.5, 0.1603], ["Si", 0.5, 0.8333, 0.1603], ["Si", 0.5, 0.3333, 0.1603], ["Si", 0.6667, 0.6667, 0.1603], ["Si", 0.8333, 0.0, 0.1603], ["Si", 0.6667, 0.1667, 0.1603], ["Si", 0.8333, 0.5, 0.1603], ["Si", 0.0, 0.8333, 0.1603], ["Si", 0.0, 0.3333, 0.1603], ["C", 1.0, 0.5, 0.1735], ["C", 0.1667, 0.8333, 0.1735], ["C", 0.0, 0.0, 0.1735], ["C", 0.1667, 0.3333, 0.1735], ["C", 0.3333, 0.6667, 0.1735], ["C", 0.3333, 0.1667, 0.1735], ["C", 0.5, 0.5, 0.1735], ["C", 0.6667, 0.8333, 0.1735], ["C", 0.5, 1.0, 0.1735], ["C", 0.6667, 0.3333, 0.1735], ["C", 0.8333, 0.6667, 0.1735], ["C", 0.8333, 0.1667, 0.1735], ["Si", 1.0, 0.5, 0.2137], ["Si", 0.1667, 0.8333, 0.2137], ["Si", 0.0, 0.0, 0.2137], ["Si", 0.1667, 0.3333, 0.2137], ["Si", 0.3333, 0.6667, 0.2137], ["Si", 0.3333, 0.1667, 0.2137], ["Si", 0.5, 0.5, 0.2137], ["Si", 0.6667, 0.8333, 0.2137], ["Si", 0.5, 1.0, 0.2137], ["Si", 0.6667, 0.3333, 0.2137], ["Si", 0.8333, 0.6667, 0.2137], ["Si", 0.8333, 0.1667, 0.2137], ["C", 0.1667, 0.6667, 0.2271], ["C", 0.3333, 0.0, 0.2271], ["C", 0.1667, 0.1667, 0.2271], ["C", 0.3333, 0.5, 0.2271], ["C", 0.5, 0.8333, 0.2271], ["C", 0.5, 0.3333, 0.2271], ["C", 0.6667, 0.6667, 0.2271], ["C", 0.8333, 0.0, 0.2271], ["C", 0.6667, 0.1667, 0.2271], ["C", 0.8333, 0.5, 0.2271], ["C", 0.0, 0.8333, 0.2271], ["C", 0.0, 0.3333, 0.2271], ["H", 0.1667, 0.6667, 0.2498], ["H", 0.3333, 0.0, 0.2498], ["H", 0.1667, 0.1667, 0.2498], ["H", 0.3333, 0.5, 0.2498], ["H", 0.5, 0.8333, 0.2498], ["H", 0.5, 0.3333, 0.2498], ["H", 0.6667, 0.6667, 0.2498], ["H", 0.8333, 0.0, 0.2498], ["H", 0.6667, 0.1667, 0.2498], ["H", 0.8333, 0.5, 0.2498], ["H", 0.0, 0.8333, 0.2498], ["H", 0.0, 0.3333, 0.2498], ["Si", 0.1652, 0.6616, 0.6316], ["O", 0.2031, 0.7123, 0.8702], ["Si", 0.6481, 0.5826, 0.9418], ["O", 0.3997, 0.6794, 0.7523], ["Al", 0.6172, 0.2637, 0.6942], ["O", 0.9186, 0.1973, 0.814], ["O", 0.5615, 0.9296, 0.6609], ["Al", 0.0799, 0.5858, 0.7939], ["O", 0.3132, 0.1679, 0.9671], ["O", 0.6679, 0.7253, 0.7509], ["O", 0.8728, 0.1906, 0.6142], ["O", 0.1378, 0.192, 0.7067], ["Si", 0.5114, 0.0163, 0.933], ["Si", 0.6815, 0.3299, 0.9332], ["Si", 0.7683, 0.4254, 0.7812], ["Si", 0.2809, 0.169, 0.7968], ["Si", 0.5234, 0.6353, 0.8882], ["O", 0.2318, 0.7351, 0.7836], ["Al", 0.8609, 0.6105, 0.8185], ["O", 0.9118, 0.0679, 0.915], ["O", 0.2318, 0.0025, 0.7099], ["O", 0.1451, 0.4614, 0.8439], ["O", 0.8267, 0.1517, 0.9658], ["O", 0.0183, 0.9808, 0.6159], ["O", 0.7033, 0.8562, 0.9656], ["O", 0.6279, 0.7283, 0.6595], ["O", 0.5555, 0.073, 0.7059], ["O", 0.6559, 0.4589, 0.9231], ["O", 0.076, 0.4272, 0.785], ["O", 0.668, 0.3313, 0.616], ["O", 0.7963, 0.6522, 0.9629], ["O", 0.64, 0.6673, 0.8628], ["Si", 0.5044, 0.3491, 0.753], ["O", 0.3874, 0.472, 0.8886], ["Si", 0.446, 0.0542, 0.8337], ["O", 0.2112, 0.4776, 0.6989], ["O", 0.8475, 0.7562, 0.8255], ["O", 0.7746, 0.6916, 0.701], ["Si", 0.6698, 0.883, 0.6468], ["O", 0.663, 0.324, 0.9674], ["Al", 0.7803, 0.833, 0.7239], ["O", 0.183, 0.6568, 0.6655], ["O", 0.657, 0.8585, 0.6138], ["Al", 0.7438, 0.0736, 0.8328], ["O", 0.0408, 0.9477, 0.6687], ["O", 0.1764, 0.6719, 0.7268], ["O", 0.8844, 0.9263, 0.8676], ["O", 0.5987, 0.0999, 0.821], ["O", 0.2232, 0.2537, 0.8158], ["O", 0.1855, 0.3376, 0.6149], ["Si", 0.0877, 0.5629, 0.8568], ["Si", 0.1671, 0.3265, 0.6831], ["O", 0.6374, 0.4943, 0.67], ["Si", 0.8092, 0.5651, 0.6821], ["O", 0.6263, 0.9766, 0.9231], ["O", 0.4864, 0.2478, 0.7247], ["O", 0.028, 0.5198, 0.617], ["Al", 0.0996, 0.2859, 0.8342], ["Si", 0.7618, 0.8102, 0.8457], ["O", 0.3194, 0.0672, 0.8187], ["O", 0.921, 0.5844, 0.7813], ["O", 0.4744, 0.7538, 0.8847], ["O", 0.9505, 0.1745, 0.7575], ["Si", 0.0007, 0.4641, 0.912], ["Al", 0.0657, 0.12, 0.746], ["O", 0.4188, 0.9919, 0.8645], ["O", 0.8454, 0.3674, 0.9275], ["O", 0.4332, 0.451, 0.752], ["Si", 0.6036, 0.1939, 0.6377], ["O", 0.3886, 0.9296, 0.749], ["Si", 0.6138, 0.6194, 0.6833], ["O", 0.2978, 0.3394, 0.6631], ["Al", 0.9866, 0.8264, 0.6385], ["Al", 0.2127, 0.3364, 0.8969], ["O", 0.0306, 0.034, 0.9653], ["Si", 0.9156, 0.0792, 0.8813], ["Si", 0.2385, 0.6439, 0.6971], ["O", 0.1717, 0.316, 0.9665], ["O", 0.1753, 0.8314, 0.9655], ["Si", 0.935, 0.2709, 0.7818], ["O", 0.7868, 0.4242, 0.699], ["O", 0.9422, 0.6687, 0.6632], ["O", 0.3328, 0.197, 0.6169], ["O", 0.6175, 0.6735, 0.9186], ["O", 0.7949, 0.2902, 0.7756], ["O", 0.5141, 0.5119, 0.965], ["O", 0.4386, 0.2512, 0.7809], ["Si", 0.1787, 0.1784, 0.9517], ["O", 0.7467, 0.2151, 0.6568], ["O", 0.3135, 0.6823, 0.6165], ["Si", 0.2289, 0.7469, 0.9443], ["O", 0.6767, 0.4418, 0.7559], ["O", 0.0835, 0.21, 0.8695], ["O", 0.6884, 0.915, 0.7093], ["O", 0.3132, 0.6838, 0.9639], ["O", 0.523, 0.0494, 0.6172], ["O", 0.1457, 0.8026, 0.6193], ["Si", 0.3252, 0.3368, 0.6292], ["Si", 0.5021, 0.6194, 0.7419], ["O", 0.9584, 0.4863, 0.8799], ["O", 0.0882, 0.6224, 0.9291], ["O", 0.5126, 0.2073, 0.6632], ["O", 0.4971, 0.5918, 0.707], ["O", 0.0203, 0.2798, 0.6657], ["O", 0.9714, 0.9546, 0.7251], ["O", 0.552, 0.1751, 0.9217], ["O", 0.6962, 0.8948, 0.8282], ["O", 0.4852, 0.0062, 0.9669], ["O", 0.7155, 0.4351, 0.8128], ["Al", 0.3953, 0.0501, 0.7249], ["O", 0.809, 0.1284, 0.8669], ["Si", 0.0983, 0.0123, 0.6984], ["Si", 0.3004, 0.7572, 0.7527], ["Si", 0.8743, 0.1795, 0.6481], ["O", 0.2133, 0.2062, 0.9194], ["O", 0.4023, 0.7802, 0.6999], ["O", 0.0188, 0.6028, 0.829], ["Si", 0.5568, 0.9254, 0.6953], ["Al", 0.7812, 0.0075, 0.9412], ["O", 0.1718, 0.0957, 0.7701], ["Al", 0.3702, 0.8297, 0.8823], ["O", 0.8284, 0.0136, 0.6556], ["O", 0.3471, 0.8742, 0.9211], ["O", 0.4711, 0.4797, 0.617], ["O", 0.8421, 0.6965, 0.6164], ["O", 0.109, 0.4041, 0.9117]]}, "structure_after_r2scan": {"lattice_angstrom": [[9.228, 5.328, 0.0], [-9.228, 5.328, 0.0], [0.0, 0.0, 47.122]], "sites_fractional": [["Si", 0.0016, 0.501, 0.5816], ["Si", 0.1622, 0.8292, 0.5818], ["Si", 0.0031, 0.995, 0.5823], ["Si", 0.1672, 0.3338, 0.5802], ["Si", 0.3315, 0.6696, 0.5812], ["Si", 0.3315, 0.1696, 0.5818], ["Si", 0.497, 0.4989, 0.5819], ["Si", 0.6654, 0.8361, 0.5798], ["Si", 0.5047, 0.008, 0.5824], ["Si", 0.6682, 0.3337, 0.5815], ["Si", 0.8328, 0.6705, 0.5825], ["Si", 0.8402, 0.1682, 0.5803], ["C", 0.1658, 0.6675, 0.5676], ["C", 0.3317, 0.0002, 0.5706], ["C", 0.1654, 0.166, 0.5677], ["C", 0.3338, 0.5036, 0.5681], ["C", 0.4979, 0.8372, 0.5684], ["C", 0.501, 0.3338, 0.5683], ["C", 0.6637, 0.6661, 0.5689], ["C", 0.8365, 0.9997, 0.5681], ["C", 0.6714, 0.1687, 0.568], ["C", 0.8339, 0.5017, 0.5695], ["C", 0.0006, 0.8307, 0.5674], ["C", 0.0026, 0.3364, 0.5678], ["Si", 0.1661, 0.6668, 0.5279], ["Si", 0.3324, 0.9996, 0.5289], ["Si", 0.1661, 0.1659, 0.5281], ["Si", 0.3336, 0.5009, 0.5281], ["Si", 0.4991, 0.8341, 0.5282], ["Si", 0.5001, 0.3335, 0.5283], ["Si", 0.6658, 0.6658, 0.5285], ["Si", 0.8344, 0.9998, 0.5282], ["Si", 0.6675, 0.1667, 0.5281], ["Si", 0.8336, 0.5004, 0.5287], ["Si", 0.0003, 0.8326, 0.5281], ["Si", 0.0006, 0.3341, 0.5279], ["C", 0.1667, 0.5, 0.5149], ["C", 0.3333, 0.8333, 0.5149], ["C", 0.1667, 1.0, 0.5149], ["C", 0.3333, 0.3333, 0.5149], ["C", 0.5, 0.6667, 0.5149], ["C", 0.5, 0.1667, 0.5149], ["C", 0.6667, 0.5, 0.5149], ["C", 0.8333, 0.8333, 0.5149], ["C", 0.6667, 1.0, 0.5149], ["C", 0.8333, 0.3333, 0.5149], ["C", 0.0, 0.6667, 0.5149], ["C", 0.0, 0.1667, 0.5149], ["Si", 0.1667, 0.5, 0.4747], ["Si", 0.3333, 0.8333, 0.4747], ["Si", 0.1667, 1.0, 0.4747], ["Si", 0.3333, 0.3333, 0.4747], ["Si", 0.5, 0.6667, 0.4747], ["Si", 0.5, 0.1667, 0.4747], ["Si", 0.6667, 0.5, 0.4747], ["Si", 0.8333, 0.8333, 0.4747], ["Si", 0.6667, 1.0, 0.4747], ["Si", 0.8333, 0.3333, 0.4747], ["Si", 0.0, 0.6667, 0.4747], ["Si", 0.0, 0.1667, 0.4747], ["C", 0.1667, 0.6667, 0.4613], ["C", 0.3333, 0.0, 0.4613], ["C", 0.1667, 0.1667, 0.4613], ["C", 0.3333, 0.5, 0.4613], ["C", 0.5, 0.8333, 0.4613], ["C", 0.5, 0.3333, 0.4613], ["C", 0.6667, 0.6667, 0.4613], ["C", 0.8333, 0.0, 0.4613], ["C", 0.6667, 0.1667, 0.4613], ["C", 0.8333, 0.5, 0.4613], ["C", 0.0, 0.8333, 0.4613], ["C", 0.0, 0.3333, 0.4613], ["Si", 0.1667, 0.6667, 0.4212], ["Si", 0.3333, 0.0, 0.4212], ["Si", 0.1667, 0.1667, 0.4212], ["Si", 0.3333, 0.5, 0.4212], ["Si", 0.5, 0.8333, 0.4212], ["Si", 0.5, 0.3333, 0.4212], ["Si", 0.6667, 0.6667, 0.4212], ["Si", 0.8333, 0.0, 0.4212], ["Si", 0.6667, 0.1667, 0.4212], ["Si", 0.8333, 0.5, 0.4212], ["Si", 0.0, 0.8333, 0.4212], ["Si", 0.0, 0.3333, 0.4212], ["C", 1.0, 0.5, 0.408], ["C", 0.1667, 0.8333, 0.408], ["C", 0.0, 0.0, 0.408], ["C", 0.1667, 0.3333, 0.408], ["C", 0.3333, 0.6667, 0.408], ["C", 0.3333, 0.1667, 0.408], ["C", 0.5, 0.5, 0.408], ["C", 0.6667, 0.8333, 0.408], ["C", 0.5, 1.0, 0.408], ["C", 0.6667, 0.3333, 0.408], ["C", 0.8333, 0.6667, 0.408], ["C", 0.8333, 0.1667, 0.408], ["Si", 1.0, 0.5, 0.3678], ["Si", 0.1667, 0.8333, 0.3678], ["Si", 0.0, 0.0, 0.3678], ["Si", 0.1667, 0.3333, 0.3678], ["Si", 0.3333, 0.6667, 0.3678], ["Si", 0.3333, 0.1667, 0.3678], ["Si", 0.5, 0.5, 0.3678], ["Si", 0.6667, 0.8333, 0.3678], ["Si", 0.5, 1.0, 0.3678], ["Si", 0.6667, 0.3333, 0.3678], ["Si", 0.8333, 0.6667, 0.3678], ["Si", 0.8333, 0.1667, 0.3678], ["C", 0.1667, 0.6667, 0.3544], ["C", 0.3333, 0.0, 0.3544], ["C", 0.1667, 0.1667, 0.3544], ["C", 0.3333, 0.5, 0.3544], ["C", 0.5, 0.8333, 0.3544], ["C", 0.5, 0.3333, 0.3544], ["C", 0.6667, 0.6667, 0.3544], ["C", 0.8333, 0.0, 0.3544], ["C", 0.6667, 0.1667, 0.3544], ["C", 0.8333, 0.5, 0.3544], ["C", 0.0, 0.8333, 0.3544], ["C", 0.0, 0.3333, 0.3544], ["H", 0.1667, 0.6667, 0.3317], ["H", 0.3333, 0.0, 0.3317], ["H", 0.1667, 0.1667, 0.3317], ["H", 0.3333, 0.5, 0.3317], ["H", 0.5, 0.8333, 0.3317], ["H", 0.5, 0.3333, 0.3317], ["H", 0.6667, 0.6667, 0.3317], ["H", 0.8333, 0.0, 0.3317], ["H", 0.6667, 0.1667, 0.3317], ["H", 0.8333, 0.5, 0.3317], ["H", 0.0, 0.8333, 0.3317], ["H", 0.0, 0.3333, 0.3317], ["Si", 0.9984, 0.4989, 0.0068], ["Si", 0.1654, 0.8341, 0.9997], ["Si", 0.0033, 0.0047, 0.9998], ["Si", 0.1692, 0.3312, 0.0003], ["Si", 0.3329, 0.6684, 0.9987], ["Si", 0.3314, 0.166, 0.0012], ["Si", 0.5019, 0.5009, 0.9995], ["Si", 0.673, 0.8369, 0.9991], ["Si", 0.4979, 0.9997, 0.0007], ["Si", 0.6632, 0.3271, 0.001], ["Si", 0.8254, 0.6661, 0.9975], ["Si", 0.8289, 0.16, 0.9991], ["C", 0.1661, 0.667, 0.0135], ["C", 0.331, 0.9985, 0.0137], ["C", 0.167, 0.1672, 0.0152], ["C", 0.3338, 0.5021, 0.0119], ["C", 0.5005, 0.8328, 0.0122], ["C", 0.4998, 0.3333, 0.0135], ["C", 0.6655, 0.6671, 0.0134], ["C", 0.8366, 0.001, 0.014], ["C", 0.6658, 0.164, 0.014], ["C", 0.8312, 0.5007, 0.0123], ["C", 0.9967, 0.8314, 0.0112], ["C", 0.9991, 0.3315, 0.0122], ["Si", 0.1672, 0.6672, 0.0541], ["Si", 0.3326, 0.9998, 0.0535], ["Si", 0.1666, 0.1665, 0.054], ["Si", 0.3343, 0.5007, 0.0528], ["Si", 0.5006, 0.8327, 0.0527], ["Si", 0.4995, 0.333, 0.0533], ["Si", 0.6668, 0.6673, 0.053], ["Si", 0.8337, 0.9998, 0.0533], ["Si", 0.6659, 0.1651, 0.0535], ["Si", 0.8325, 0.5006, 0.0537], ["Si", 0.9987, 0.8332, 0.0525], ["Si", 0.9997, 0.332, 0.0537], ["C", 0.1667, 0.5, 0.0667], ["C", 0.3333, 0.8333, 0.0667], ["C", 0.1667, 1.0, 0.0667], ["C", 0.3333, 0.3333, 0.0667], ["C", 0.5, 0.6667, 0.0667], ["C", 0.5, 0.1667, 0.0667], ["C", 0.6667, 0.5, 0.0667], ["C", 0.8333, 0.8333, 0.0667], ["C", 0.6667, 1.0, 0.0667], ["C", 0.8333, 0.3333, 0.0667], ["C", 0.0, 0.6667, 0.0667], ["C", 0.0, 0.1667, 0.0667], ["Si", 0.1667, 0.5, 0.1069], ["Si", 0.3333, 0.8333, 0.1069], ["Si", 0.1667, 1.0, 0.1069], ["Si", 0.3333, 0.3333, 0.1069], ["Si", 0.5, 0.6667, 0.1069], ["Si", 0.5, 0.1667, 0.1069], ["Si", 0.6667, 0.5, 0.1069], ["Si", 0.8333, 0.8333, 0.1069], ["Si", 0.6667, 1.0, 0.1069], ["Si", 0.8333, 0.3333, 0.1069], ["Si", 0.0, 0.6667, 0.1069], ["Si", 0.0, 0.1667, 0.1069], ["C", 0.1667, 0.6667, 0.1202], ["C", 0.3333, 0.0, 0.1202], ["C", 0.1667, 0.1667, 0.1202], ["C", 0.3333, 0.5, 0.1202], ["C", 0.5, 0.8333, 0.1202], ["C", 0.5, 0.3333, 0.1202], ["C", 0.6667, 0.6667, 0.1202], ["C", 0.8333, 0.0, 0.1202], ["C", 0.6667, 0.1667, 0.1202], ["C", 0.8333, 0.5, 0.1202], ["C", 0.0, 0.8333, 0.1202], ["C", 0.0, 0.3333, 0.1202], ["Si", 0.1667, 0.6667, 0.1603], ["Si", 0.3333, 0.0, 0.1603], ["Si", 0.1667, 0.1667, 0.1603], ["Si", 0.3333, 0.5, 0.1603], ["Si", 0.5, 0.8333, 0.1603], ["Si", 0.5, 0.3333, 0.1603], ["Si", 0.6667, 0.6667, 0.1603], ["Si", 0.8333, 0.0, 0.1603], ["Si", 0.6667, 0.1667, 0.1603], ["Si", 0.8333, 0.5, 0.1603], ["Si", 0.0, 0.8333, 0.1603], ["Si", 0.0, 0.3333, 0.1603], ["C", 1.0, 0.5, 0.1735], ["C", 0.1667, 0.8333, 0.1735], ["C", 0.0, 0.0, 0.1735], ["C", 0.1667, 0.3333, 0.1735], ["C", 0.3333, 0.6667, 0.1735], ["C", 0.3333, 0.1667, 0.1735], ["C", 0.5, 0.5, 0.1735], ["C", 0.6667, 0.8333, 0.1735], ["C", 0.5, 1.0, 0.1735], ["C", 0.6667, 0.3333, 0.1735], ["C", 0.8333, 0.6667, 0.1735], ["C", 0.8333, 0.1667, 0.1735], ["Si", 1.0, 0.5, 0.2137], ["Si", 0.1667, 0.8333, 0.2137], ["Si", 0.0, 0.0, 0.2137], ["Si", 0.1667, 0.3333, 0.2137], ["Si", 0.3333, 0.6667, 0.2137], ["Si", 0.3333, 0.1667, 0.2137], ["Si", 0.5, 0.5, 0.2137], ["Si", 0.6667, 0.8333, 0.2137], ["Si", 0.5, 1.0, 0.2137], ["Si", 0.6667, 0.3333, 0.2137], ["Si", 0.8333, 0.6667, 0.2137], ["Si", 0.8333, 0.1667, 0.2137], ["C", 0.1667, 0.6667, 0.2271], ["C", 0.3333, 0.0, 0.2271], ["C", 0.1667, 0.1667, 0.2271], ["C", 0.3333, 0.5, 0.2271], ["C", 0.5, 0.8333, 0.2271], ["C", 0.5, 0.3333, 0.2271], ["C", 0.6667, 0.6667, 0.2271], ["C", 0.8333, 0.0, 0.2271], ["C", 0.6667, 0.1667, 0.2271], ["C", 0.8333, 0.5, 0.2271], ["C", 0.0, 0.8333, 0.2271], ["C", 0.0, 0.3333, 0.2271], ["H", 0.1667, 0.6667, 0.2498], ["H", 0.3333, 0.0, 0.2498], ["H", 0.1667, 0.1667, 0.2498], ["H", 0.3333, 0.5, 0.2498], ["H", 0.5, 0.8333, 0.2498], ["H", 0.5, 0.3333, 0.2498], ["H", 0.6667, 0.6667, 0.2498], ["H", 0.8333, 0.0, 0.2498], ["H", 0.6667, 0.1667, 0.2498], ["H", 0.8333, 0.5, 0.2498], ["H", 0.0, 0.8333, 0.2498], ["H", 0.0, 0.3333, 0.2498], ["Si", 0.1631, 0.6546, 0.6313], ["O", 0.2059, 0.6925, 0.8693], ["Si", 0.6483, 0.5751, 0.9421], ["O", 0.3946, 0.6586, 0.7514], ["Al", 0.6152, 0.2457, 0.6938], ["O", 0.9143, 0.1736, 0.814], ["O", 0.5555, 0.9152, 0.6607], ["Al", 0.0773, 0.5614, 0.7936], ["O", 0.3129, 0.1631, 0.967], ["O", 0.6637, 0.7055, 0.75], ["O", 0.8696, 0.1821, 0.6143], ["O", 0.135, 0.1757, 0.7065], ["Si", 0.5088, 0.0083, 0.933], ["Si", 0.6803, 0.3219, 0.9333], ["Si", 0.7638, 0.3993, 0.7814], ["Si", 0.275, 0.1462, 0.7967], ["Si", 0.5214, 0.6207, 0.8884], ["O", 0.2276, 0.7117, 0.7832], ["Al", 0.8582, 0.584, 0.8187], ["O", 0.9056, 0.0484, 0.915], ["O", 0.2288, 0.9852, 0.7092], ["O", 0.1393, 0.4372, 0.8439], ["O", 0.8231, 0.1454, 0.9655], ["O", 0.0169, 0.9744, 0.6156], ["O", 0.7, 0.8494, 0.9655], ["O", 0.6194, 0.7131, 0.6588], ["O", 0.5514, 0.0556, 0.7057], ["O", 0.6562, 0.4517, 0.9231], ["O", 0.0718, 0.4026, 0.7845], ["O", 0.6663, 0.3226, 0.6161], ["O", 0.796, 0.6476, 0.9629], ["O", 0.6368, 0.6477, 0.8631], ["Si", 0.5002, 0.3287, 0.7529], ["O", 0.3839, 0.458, 0.8885], ["Si", 0.4423, 0.0321, 0.8334], ["O", 0.2056, 0.4618, 0.6986], ["O", 0.8448, 0.7294, 0.8261], ["O", 0.7691, 0.6761, 0.6998], ["Si", 0.663, 0.8686, 0.6464], ["O", 0.6634, 0.3187, 0.9673], ["Al", 0.7763, 0.8157, 0.7234], ["O", 0.1797, 0.6441, 0.6652], ["O", 0.6513, 0.8479, 0.6134], ["Al", 0.7394, 0.0481, 0.8324], ["O", 0.0372, 0.9356, 0.6681], ["O", 0.1718, 0.6552, 0.7264], ["O", 0.8829, 0.9057, 0.8677], ["O", 0.5928, 0.0717, 0.8204], ["O", 0.2163, 0.2298, 0.8157], ["O", 0.1834, 0.3333, 0.6149], ["Si", 0.0871, 0.5432, 0.8566], ["Si", 0.1632, 0.3106, 0.6831], ["O", 0.6346, 0.4826, 0.6679], ["Si", 0.8044, 0.5514, 0.6807], ["O", 0.6241, 0.9697, 0.9227], ["O", 0.4823, 0.2287, 0.7246], ["O", 0.0264, 0.5139, 0.6166], ["Al", 0.0935, 0.2618, 0.8343], ["Si", 0.7611, 0.7877, 0.8458], ["O", 0.3172, 0.0462, 0.8182], ["O", 0.9166, 0.5575, 0.7814], ["O", 0.4756, 0.7412, 0.8847], ["O", 0.9447, 0.1497, 0.7575], ["Si", 0.9987, 0.4525, 0.9118], ["Al", 0.0617, 0.0981, 0.7459], ["O", 0.4149, 0.9725, 0.8643], ["O", 0.8431, 0.357, 0.9271], ["O", 0.4308, 0.4319, 0.7515], ["Si", 0.6004, 0.1839, 0.6375], ["O", 0.3837, 0.9099, 0.7486], ["Si", 0.6078, 0.6035, 0.6823], ["O", 0.2951, 0.3289, 0.6629], ["Al", 0.9845, 0.818, 0.6377], ["Al", 0.2084, 0.3215, 0.8966], ["O", 0.0299, 0.0299, 0.9653], ["Si", 0.9109, 0.0577, 0.8814], ["Si", 0.2338, 0.6282, 0.6966], ["O", 0.1732, 0.3123, 0.9662], ["O", 0.1702, 0.8216, 0.9651], ["Si", 0.9304, 0.2464, 0.7817], ["O", 0.7812, 0.4108, 0.698], ["O", 0.9386, 0.6566, 0.6623], ["O", 0.3311, 0.1927, 0.6166], ["O", 0.6163, 0.6631, 0.9185], ["O", 0.7896, 0.264, 0.7753], ["O", 0.5138, 0.5053, 0.965], ["O", 0.4317, 0.2314, 0.7807], ["Si", 0.178, 0.1726, 0.9519], ["O", 0.7418, 0.2016, 0.657], ["O", 0.3115, 0.6771, 0.6161], ["Si", 0.2259, 0.7378, 0.9444], ["O", 0.6722, 0.4172, 0.7564], ["O", 0.0782, 0.1889, 0.8697], ["O", 0.6839, 0.8972, 0.7088], ["O", 0.3117, 0.6775, 0.964], ["O", 0.5209, 0.041, 0.6169], ["O", 0.1435, 0.7961, 0.6192], ["Si", 0.3227, 0.3315, 0.6289], ["Si", 0.4979, 0.5994, 0.7412], ["O", 0.9569, 0.4738, 0.8797], ["O", 0.0885, 0.6108, 0.9287], ["O", 0.5086, 0.1938, 0.6632], ["O", 0.491, 0.5711, 0.7062], ["O", 0.0155, 0.2623, 0.6659], ["O", 0.9683, 0.9363, 0.7245], ["O", 0.5495, 0.1677, 0.9216], ["O", 0.6983, 0.8717, 0.8274], ["O", 0.483, 0.999, 0.9666], ["O", 0.7125, 0.4087, 0.8131], ["Al", 0.3913, 0.0315, 0.7247], ["O", 0.803, 0.1036, 0.8665], ["Si", 0.0956, 0.9963, 0.698], ["Si", 0.2962, 0.7373, 0.7522], ["Si", 0.8692, 0.1654, 0.6481], ["O", 0.2098, 0.1943, 0.9194], ["O", 0.3985, 0.7625, 0.6994], ["O", 0.0185, 0.5809, 0.8286], ["Si", 0.5524, 0.9083, 0.695], ["Al", 0.777, 0.9994, 0.9415], ["O", 0.1657, 0.0712, 0.7701], ["Al", 0.368, 0.8133, 0.883], ["O", 0.8217, 0.9989, 0.6552], ["O", 0.3446, 0.8636, 0.921], ["O", 0.4674, 0.4752, 0.6167], ["O", 0.8384, 0.6912, 0.6161], ["O", 0.1039, 0.3887, 0.911]]}, "definitions": "The barrier for holes is the channel's valence edge less the insulator's, and that for electrons is the insulator's conduction edge less the channel's. By our own rule, the glass's valence edge passes over one filled level for every 20 anions, which in oxides usually puts it 0.2 to 0.7 eV under the highest, and with nitrogen can put it further. Its conduction edge passes over up to as many empty levels that are spread over fewer than ten atoms.", "run_times": ["r²SCAN and HSE06 on the channel's crystal (8 atoms): 8 s on 16 vCPUs (Intel Xeon).", "melt, quench and vibrations of the glass with PET-MAD, 6 runs (114 atoms): 998 to 3,211 s each on 4 vCPUs (AMD EPYC, Intel Xeon).", "r²SCAN relaxation of the glass in the DFT code, 6 runs (114 atoms): 89 to 119 s each on 16 vCPUs (AMD EPYC).", "levels of the glass in the DFT code, once with HSE06 and twice with dielectric-dependent PBE0, 6 runs (114 atoms): 182 to 553 s each on 16 vCPUs (AMD EPYC).", "melt and quench of the insulator on the channel with PET-MAD, 10 runs (294 atoms): 1,124 to 1,945 s each on 16 vCPUs (AMD EPYC).", "r²SCAN relaxation of the stack in the DFT code, 10 runs (390 atoms): 142 to 563 s each on 16 vCPUs (AMD EPYC, Intel Xeon)."]}